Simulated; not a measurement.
{"step": "MoCl4* + SiI3* → MoCl3* + SiClI3*", "face": "tetragonal MoSi₂(112)", "about": "Part of a network of reactions for the thermal atomic layer deposition of MoSi2 on itself. The slab was cut from the crystal at rev-vdW-DF2's lattice (a = 3.215, c = 7.867 Å), and is 8.3 Å thick, with its lowest 57% of atoms held and Si outermost. In rev-vdW-DF2 it had the lowest surface energy of 19 endings of 9 low-index faces that aren't polar, each in its smallest cell, at chemical potentials midway between those of the film's equilibria with its two neighbouring solids. In rev-vdW-DF2's tests of this slab with Cl, CO and an adatom, a finer k-mesh than the energies' moved an energy of adsorption by up to 0.02 eV (1.8%), a wider cell (where the site was the same) by 0.03 eV (2.3%), and more held layers by 0.09 eV (7.4%), where the percentages are of those energies' mean size. Its outer atoms shift off their symmetric places, in patterns that lie within 0.02 eV a cell of one another. The film is taken to be this form of the crystal, though it may grow in another, or be amorphous.", "method": "Plane-wave PAW DFT in our DFT code. rev-vdW-DF2 made the structures and vibrations, from starts that learned potentials proposed, and r²SCAN+rVV10, optB88-vdW and RPBE are single points on those structures. optB88-vdW is close kin to rev-vdW-DF2, so their agreement shows little, and RPBE has no dispersion, so it binds large fragments too weakly. A star marks what is adsorbed. Each fragment is alone in its cell on a clean face, where a film that grows is crowded and rough. Energies are electronic, with no zero-point energy unless they say so. The slab is Mo32Si80, with its lowest 64 atoms held, in a cell of 1.65 nm² by 25 Å, with a dipole correction. Its k-mesh is 2×2 shifted for structures and 2×2 shifted for energies, which are extrapolated from a Gaussian smearing of 0.2 eV. Each energy had a search for lower electronic states. rev-vdW-DF2's also tested for a magnet, and the other methods have spin only where it found one. Wavenumbers are with the slab held still, so by the reduced mass the stretch of a bond to one of its atoms is too low, by up to about half where that atom is much the lighter. Reactants and products are each at their lowest found, and apart, from runs that aren't among those timed here. For a metal complex that any cycle doses, a whole silane, H2, O2, O3 and N2O, that is only among the forms in which it lands from the gas. Atoms count as bonded within 1.22 times the sum of their covalent radii plus 0.1 Å, and hollows of different stacking aren't told apart.", "search": "The learned potential PET-MAD began 36 scans and 80 guesses with the bonds half made, and refined the lowest. DFT tried 1 of the lowest paths, and a lower one may exist. Moves between sites and conformers are taken to be faster than the step. One calculator jumped between all these structures, which is the likely cause of any warning on its trajectory's energy.", "known_errors": ["Against 15 barriers of small molecules on Ru, Rh, Ir and NiAl, derived from measurements (three are those of functionals that match molecular beams, one of them RPBE), the mean absolute error was 0.41 eV (46% of the mean size) in rev-vdW-DF2, 0.50 (55%) in r²SCAN+rVV10, 0.35 (39%) in optB88-vdW and 0.16 (18%) in RPBE. On average rev-vdW-DF2 put the 7 from the gas 0.56 eV (77%) too low, the 5 splittings on the surface 0.29 eV (31%) too low and the 3 recombinations 0.28 eV (22%) too high. In rev-vdW-DF2, 29 differences between them of over 0.2 eV (0.87 on average) were 58% off, and 86% had the right sign. So rev-vdW-DF2 missed our pass mark (0.2 eV and 25%, with differences under 50% off and 85% right in sign). RPBE met it. Trends between faces are barely tested. No measured case had a halogen, a precursor or a large ligand, or was on Mo or a silicide.", "In all 26 whole reactions that were checked against tabulated enthalpies (of metal halides, carbonyls and RuO₄), all four methods put the way from the gaseous precursor to the film too far uphill, by a mean 1.6 to 1.9 eV a molecule (47% to 57% of the mean size). Their spread doesn't show this error, and how it's shared among the steps is unknown.", "A random 162 steps were searched again on PET-MAD alone, about three times as hard and from another seed. In rev-vdW-DF2 its top was over 0.1 eV lower (about 14% of a typical barrier) in 24, and that much higher in 11. Only 10 of the lower ones were converged saddles that lead to the products, and those were at most 0.5 eV lower.", "As a test of the program alone, VASP made r²SCAN+rVV10 single points on the same structures for 1099 steps of smaller fragments without spin. Its barriers differed from our DFT code's by a mean 0.004 eV (0.6% of their mean size), and by at most 0.03."], "outcome": "The top is a saddle that was converged on DFT's forces, with a negative curvature along its mode. DFT relaxations from its two sides gave the structures before and after it. Those could stop at 0.05 eV/Å, so either may be a shelf and no true minimum.", "top_above_the_reactants_eV": {"rev-vdW-DF2": 0.39, "r²SCAN+rVV10": 0.6, "optB88-vdW": 0.4, "RPBE": 0.65, "range": "0.26 eV, 51% of their mean size (0.21 eV without RPBE)"}, "reaction_energy_eV": {"r²SCAN+rVV10": -1.59, "optB88-vdW": -1.61, "RPBE": -1.72, "signs": "agree"}, "rates": {"about": "By transition-state theory, at kT/h over the highest in free energy of the top and the two sides, with no tunnelling, diffusion or count of equivalent paths. Where two fragments meet, a constant is per site, and is to be multiplied by both coverages. The adsorbate's atoms vibrate harmonically on a rigid slab, with imaginary modes and those under 50 cm⁻¹ raised to that, which understates the entropy of what is loosely bound.", "°C": [200, 300, 400], "forward": {"rev-vdW-DF2_zero_point_change_to_the_top_eV": -0.02, "rev-vdW-DF2_prefactor_over_the_top_at_300_°C_per_s": "4.0e+12", "log10_rate_constant_per_s": {"rev-vdW-DF2": [8.6, 9.3, 9.8], "r²SCAN+rVV10": [6.3, 7.4, 8.2], "optB88-vdW": [8.5, 9.2, 9.8], "RPBE": [5.8, 7.0, 7.9], "range": [2.8, 2.3, 1.9], "range_without_RPBE": [2.3, 1.9, 1.6]}}, "backward": {"rev-vdW-DF2_zero_point_change_to_the_top_eV": 0.0, "rev-vdW-DF2_prefactor_over_the_top_at_300_°C_per_s": "1.6e+12", "log10_rate_constant_per_s": {"rev-vdW-DF2": [-10.9, -6.8, -4.0], "r²SCAN+rVV10": [-11.2, -7.2, -4.3], "optB88-vdW": [-9.2, -5.5, -2.9], "RPBE": [-13.0, -8.6, -5.5], "range": [3.8, 3.1, 2.6], "range_without_RPBE": [2.0, 1.7, 1.4]}}}, "in_rev-vdW-DF2": {"apart": {"MoCl4*": "Mo to 1 Mo and 2 Si; Cl to 1 Si (×3)", "SiI3*": "Si to 1 Si", "MoCl3*": "Mo to 2 Mo and 5 Si; Cl to 1 Si (×3)", "SiClI3*": "I to 1 Si (×3)"}, "along_the_path": {"before": {"eV_against_the_top_on_the_structures_mesh": -0.01, "parting_Mo1–Cl2_Å": 2.37, "forming_Cl2–Si7_Å": 3.37, "bonded": "Mo to 1 Mo and 2 Si; Cl to 1 Si; Si to 1 Si; I to 1 Si"}, "top": {"eV_against_the_top_on_the_structures_mesh": 0.0, "parting_Mo1–Cl2_Å": 2.4, "forming_Cl2–Si7_Å": 2.96, "bonded": "Mo to 1 Mo and 2 Si; Cl to 1 Si (×2); Si to 1 Si; I to 1 Si"}, "after": {"eV_against_the_top_on_the_structures_mesh": -1.1, "parting_Mo1–Cl2_Å": 3.93, "forming_Cl2–Si7_Å": 2.08, "bonded": "Mo to 1 Mo and 3 Si; Cl to 1 Si; Si to 1 Si; I to 1 Si"}}, "at_the_top": {"bonds_to_the_slab_Å": {"Mo1–Si(s)": [2.5, 2.51], "Mo1–Mo(s)": [3.01], "Cl4–Si(s)": [2.69], "Cl5–Si(s)": [2.19], "Si7–Si(s)": [2.46], "I9–Si(s)": [2.71]}, "own_bonds_Å": {"Mo1–Cl2": 2.4, "Mo1–Cl3": 2.35, "Mo1–Cl4": 2.4, "Mo1–Cl5": 2.7, "I6–Si7": 2.48, "Si7–I8": 2.5, "Si7–I9": 2.87}, "bader_charge_e": -1.37, "bader_charges_e": {"Mo1": 1.07, "Cl2": -0.54, "Cl3": -0.54, "Cl4": -0.53, "Cl5": -0.67, "I6": -0.35, "Si7": 0.9, "I8": -0.39, "I9": -0.32}, "work_function_eV": {"clean": 4.59, "with_it": 5.04}, "d_band_centre_of_the_bonded_atoms_when_clean_eV": -0.28, "moment_of_the_cell_μB": 0.76, "largest_move_of_a_slab_atom_Å": 0.51, "wavenumbers_cm-1": "53i 15 20 28 40 49 52 60 64 68 72 78 96 105 114 125 127 135 157 159 197 253 279 298 325 340 369", "structure_Å": "Mo1 0.00 0.00 1.62; Cl2 -0.45 -2.20 2.48; Cl3 2.27 -0.31 2.18; Cl4 -2.12 0.70 2.50; Cl5 0.73 2.54 2.19; I6 2.51 -3.18 4.53; Si7 1.61 -4.33 2.53; I8 -0.24 -5.83 3.26; I9 3.72 -6.27 2.64; Mo(s) -0.19 1.14 -1.16; Si(s) 0.74 -1.28 -0.40; Si(s) -1.93 -0.43 0.07; Si(s) 1.13 2.88 0.06; Si(s) 1.52 -3.84 0.11; Si(s) 4.38 -6.79 0.06"}}, "notes": ["SiClI3* is taken as it lands from the gas, with no full bond from its Si to the slab. A form with one may be much lower, and may be the one in which it lands on another face.", "Whatever has over nine atoms other than H, or touched its own image, is in a wider cell than the rest. Each energy is taken against its own cell's clean slab.", "Past the top further bonds part, to give MoCl3* + SiClI2* + I*, so the path doesn't end at the equation's products, and any backward rate follows only from detailed balance."], "doubts": ["Some of these results are doubtful; see the notes after them."], "notes_on_the_results": {"doubts": ["The top moves distant atoms of the slab by up to 0.41 Å, so its energy may include a change of the face itself."]}, "run_times": ["a search for a fragment's poses with the learned potential PET-MAD (117 atoms): 1,790 s on 16 vCPUs (Intel Xeon).", "a search for a step's saddles with the learned potential PET-MAD (121 atoms): 5,083 s on 16 vCPUs (AMD EPYC).", "rev-vdW-DF2 search for a saddle and its ends in our DFT code, with the learned potential PET-MAD choosing the steps (121 atoms): 7,805 s on 16 vCPUs (Intel Xeon).", "rev-vdW-DF2 relaxation of a slab in our DFT code (112 atoms): 64 s on 16 vCPUs (AMD EPYC).", "rev-vdW-DF2 single point on a slab in our DFT code, with a search for lower electronic states, 3 runs (112 to 121 atoms): 43 to 552 s each on 16 vCPUs (AMD EPYC, Intel Xeon).", "r²SCAN+rVV10 single point on a slab in our DFT code, with a search for lower electronic states, 2 runs (112 to 121 atoms): 109 to 187 s each on 16 vCPUs (AMD EPYC).", "optB88-vdW single point on a slab in our DFT code, with a search for lower electronic states, 2 runs (112 to 121 atoms): 40 to 453 s each on 16 vCPUs (AMD EPYC, Intel Xeon).", "RPBE single point on a slab in our DFT code, with a search for lower electronic states, 2 runs (112 to 121 atoms): 31 to 140 s each on 16 vCPUs (AMD EPYC, Intel Xeon).", "rev-vdW-DF2 force constants of an adsorbate by finite differences in our DFT code, 2 runs (121 atoms): 1,830 to 1,984 s each on 16 vCPUs (Intel Xeon)."]}